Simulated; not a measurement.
{"title": "AsH₃(g) → AsH₂* + H*, at the two atoms of one dimer (bare Si and bare Ge) on otherwise H-covered Si(001)-2×1", "sort": "dissociative adsorption", "process": "epitaxy on Si from the vapour, or its doping, pretreatment or contamination", "equation": "AsH₃(g) → AsH₂* + H*", "surface": "H-covered Si(001)-2×1: rows of dimers, eight to a cell. Each dangling bond bears H, except at the reacting site. The site is the two atoms of one dimer (Si and Ge), which are bare. What it costs to uncover a site isn't counted. In the equation, * marks a group on the surface.", "molecules": ["arsine"], "series": [{"series": "dissociative adsorption, as the site's atoms change (reaction: AsH₃(g) → AsH₂* + H*; crystal: Si; face: (001)-2×1; cover of the other sites: H; site: the two atoms of one dimer)", "what_changes": "the site's atoms", "here": "at the two atoms of one dimer (bare Si and bare Ge)"}, {"series": "dissociative adsorption, as the reaction changes (crystal: Si; face: (001)-2×1; cover of the other sites: H; at the two atoms of one dimer (bare Si and bare Ge))", "what_changes": "the reaction", "here": "AsH₃(g) → AsH₂* + H*"}, {"series": "dissociative adsorption, as the cover of the other sites changes (reaction: AsH₃(g) → AsH₂* + H*; crystal: Si; face: (001)-2×1; at the two atoms of one dimer (bare Si and bare Ge))", "what_changes": "the cover of the other sites", "here": "H"}, {"series": "dissociative adsorption, as the face changes (reaction: AsH₃(g) → AsH₂* + H*; crystal: Si; cover of the other sites: H; site's atoms: Si and Ge)", "what_changes": "the face", "here": "(001)-2×1, at the two atoms of one dimer (bare Si and bare Ge)"}], "method": {"slab": "The slab has 7 atomic layers, and was built at the bulk's r²SCAN+rVV10 lattice constants. Its lowest two layers are held, as is the underside's ending of H. The top's reconstruction and cover were chosen, and weren't tested against others. For this record DFT relaxed all but the 64 held atoms of the slab's 158 (GeSi₁₁₁H₄₆), in a periodic cell of 15.37 by 15.37 Å at 90° (2.36 nm²) that is 25 Å high.", "dft": "Plane-wave PAW DFT in our DFT code, with a cutoff of 510 eV (around which the plane waves fade out), the single k-point (0.25, 0.25), Gaussian smearing of 0.02 eV and a dipole correction. Each gas is one molecule in a box, at the same cutoff. Structures were converged on r²SCAN+rVV10's own forces, to 0.03 eV/Å unless a doubt says otherwise, by our optimiser, in which a learned potential only chooses the next point. Each energy is then a single point with a search for lower electronic states, magnetic ones included. The values in HSE06-D3(BJ), rev-vdW-DF2, RPBE and ωB97M-V are such single points on r²SCAN+rVV10's structures, and not those methods' own minima or saddles. RPBE has no dispersion term, so can put a state that dispersion binds, as it does a large adsorbed molecule, far too high.", "search": "Paths were searched with the potential PET-MAD (PET-MAD-S 1.6, learned from r²SCAN without spin), with D3(BJ) added. From 2 choices of reacting atoms it relaxed 99 poses with the bonds half made, tried to climb from 16 of them to saddles, and drove the bonds from 10 other starts, and found 24 paths, repeats included. The choices were of these sorts: AsH₂ goes to the Si atom and H to the Ge atom; AsH₂ goes to the Ge atom and H to the Si atom. 3 of the lowest paths were then tried in DFT. The record gives one that runs downhill from the gas if there is one, and otherwise the lowest, preferring those without side reactions. Each saddle has a negative curvature in DFT, and was followed down on both sides. A lower path, or another reaction altogether, may exist. Any barrier between the gas and the path's start wasn't searched for in DFT.", "clusters": "A value “on a cluster” is the slab's in ωB97M-V, plus the named method's less ωB97M-V's on H15AsGeSi8, which is cut from each structure around the reacting atoms, with H on its 12 cut bonds. A gas is its own cluster. Those runs are our DFT code's, all-electron and scalar-relativistic, with the functionals in x2c-TZVPPall with added diffuse functions, and with no counterpoise correction. CCSD(T) is on restricted Hartree–Fock orbitals, with a frozen core and frozen natural orbitals, in x2c-TZVPPall, and MP2 adds the step to x2c-QZVPPall with diffuse functions, without extrapolating. Whatever the cluster leaves out, such as most of a molecule's binding by dispersion, stays the hybrid's. As a test of the cut, the change from r²SCAN+rVV10 to ωB97M-V in the barrier differs by 0.00 eV between cluster and slab, or 0% of that value.", "zero_point_terms": "They are harmonic, from the vibrations of 10 atoms at and around the reacting bonds, with all the others held. Each is for r²SCAN+rVV10's own states, and needn't suit a method whose value is between others.", "warnings": "The optimiser's points go through the program's interface for dynamics, which can warn of a trajectory's energy whenever the search jumps to an unrelated structure. A real change of electronic state at a given structure shows against its single point, and is then listed as a doubt."}, "known_errors": ["This sort of step missed our check against measurements. Against 3 measured activation energies of hydrides' and HCl's sticking on Si(001) and Ge(001), with zero-point terms added and the lowest of our mechanisms for each, r²SCAN+rVV10 was off by 0.33 eV on average (98% of their mean size), and too low in each. On the same structures the error was 0.26 eV (77%) in HSE06-D3(BJ), 0.21 eV (62%) in rev-vdW-DF2, 0.19 eV (57%) in RPBE. An apparent activation energy of sticking is only a rough measure of the saddle's energy from the gas.", "In 94 random steps of this kind, a second search with two to four times the tries found a path more than 0.1 eV lower, or one with no barrier, in 6, where barriers averaged 1.0 eV. Six slower ones hadn't ended, and neither search can find a mechanism that wasn't among its routes.", "On our structures, mostly of non-metals, VASP's single points repeated 133 of r²SCAN+rVV10's barriers to 0.008 eV on average (1% of their mean size), and 159 reaction energies to 0.012 eV (1%). A finer k-mesh moved such values by under 0.01 eV on average (under 1%), and by 0.17 eV at most.", "Energies are electronic ones, extrapolated to no smearing, with no zero-point, thermal or entropy terms and no spin–orbit coupling. They hold for this slab and coverage, and the slab's size wasn't varied for this case."], "reacting_bonds": {"site_and_mechanism": "AsH₂ goes to the Si atom and H to the Ge atom", "bonds_to_form": ["As159–Si11", "H160–Ge12"], "bonds_to_break": ["As159–H160"]}, "outcome": "One saddle was found on the path.", "values": [{"quantity": "barrier", "definition": "The energy of the saddle less that of the path's start.", "eV": {"r²SCAN+rVV10": 0.57, "CCSD(T) on a cluster": 0.71, "HSE06-D3(BJ)": 0.64, "rev-vdW-DF2": 0.58, "RPBE": 0.58, "ωB97M-V": 0.83}, "agreement": "The slab's 4 methods with dispersion span 0.26 eV, or 46% of r²SCAN+rVV10's value.", "zero_point_term_to_add_eV": {"r²SCAN+rVV10": -0.09}}, {"quantity": "saddle's energy from the gas", "definition": "The energy of the saddle less that of the reactants apart. It's negative where the saddle lies below the gas's level.", "eV": {"r²SCAN+rVV10": -0.32, "CCSD(T) on a cluster": -0.18, "HSE06-D3(BJ)": -0.43, "rev-vdW-DF2": -0.19, "RPBE": 0.22, "ωB97M-V": -0.11}, "agreement": "The slab's 4 methods with dispersion agree on the sign, and span 0.32 eV, or 100% of r²SCAN+rVV10's value. RPBE, without dispersion, has the opposite sign to r²SCAN+rVV10.", "zero_point_term_to_add_eV": {"r²SCAN+rVV10": -0.01}}, {"quantity": "reverse barrier", "definition": "The energy of the saddle less that of the path's end.", "eV": {"r²SCAN+rVV10": 1.93, "CCSD(T) on a cluster": 2.15, "HSE06-D3(BJ)": 1.93, "rev-vdW-DF2": 1.77, "RPBE": 1.79, "ωB97M-V": 2.25}, "agreement": "The slab's 4 methods with dispersion span 0.48 eV, or 25% of r²SCAN+rVV10's value.", "zero_point_term_to_add_eV": {"r²SCAN+rVV10": -0.07}}, {"quantity": "adsorption energy", "definition": "The energy of the path's start less that of the reactants apart. It's negative where the gas binds. In that state Si11–As159 formed already, though none of the step's bonds has parted. Only places near the reacting sites were searched.", "eV": {"r²SCAN+rVV10": -0.89, "CCSD(T) on a cluster": -0.88, "HSE06-D3(BJ)": -1.07, "rev-vdW-DF2": -0.77, "RPBE": -0.35, "ωB97M-V": -0.94}, "agreement": "The slab's 4 methods with dispersion agree on the sign, and span 0.30 eV, or 34% of r²SCAN+rVV10's value. RPBE, without dispersion, has the same sign as r²SCAN+rVV10.", "zero_point_term_to_add_eV": {"r²SCAN+rVV10": 0.08}}, {"quantity": "reaction energy", "definition": "The energy of the path's end less that of the reactants apart. It's negative where the step releases energy. The product is the minimum in which this path ends, and may not be the lowest.", "eV": {"r²SCAN+rVV10": -2.25, "CCSD(T) on a cluster": -2.32, "HSE06-D3(BJ)": -2.36, "rev-vdW-DF2": -1.96, "RPBE": -1.56, "ωB97M-V": -2.36}, "agreement": "The slab's 4 methods with dispersion agree on the sign, and span 0.40 eV, or 18% of r²SCAN+rVV10's value. RPBE, without dispersion, has the same sign as r²SCAN+rVV10.", "zero_point_term_to_add_eV": {"r²SCAN+rVV10": 0.06}}, {"quantity": "reaction energy to the lowest product found", "definition": "The same equation's energy, to the lowest product of a separate search over sites and conformers, which a learned potential proposed and DFT relaxed. No path to that product was calculated. This case's series take this value. Its route or site, before it relaxed: AsH₂ goes to the Ge atom and H to the Si atom. In it Si11 is bonded to H160, Si23, Si27 and Ge12; Ge12 is bonded to Si28, Si24, As159 and Si11; As159 is bonded to H161, H162 and Ge12; H160 is bonded to Si11.", "eV": {"r²SCAN+rVV10": -2.34, "HSE06-D3(BJ)": -2.43, "rev-vdW-DF2": -2.06, "RPBE": -1.68, "ωB97M-V": -2.44}, "agreement": "The slab's 4 methods with dispersion agree on the sign, and span 0.38 eV, or 16% of r²SCAN+rVV10's value. RPBE, without dispersion, has the same sign as r²SCAN+rVV10."}], "rate_constants": {"about": "log₁₀ of rates in s⁻¹ over one saddle at one site, by harmonic transition-state theory. Each takes its method's energies, and r²SCAN+rVV10's quantum vibrations of the atoms that the zero-point terms cover, with those under 50 cm⁻¹ raised to that. The spread is that of the methods with dispersion. It isn't the whole error, since tunnelling, other paths, anharmonic motion and the other atoms' entropy are left out. None is given where a barrier is too low for the theory, or from a molecule that the method binds by under 3kT. They haven't been checked against measurements, and aren't rates of growth or etching.", "tables": [{"of": "From the gas over the saddle. It's for a free site and an ideal gas at 1 Torr, and holds while adsorbed molecules mostly desorb again. None is given where they would mostly fill the site.", "rates": [{"celsius": 400, "log10_per_second": {"r²SCAN+rVV10": 4.4, "CCSD(T) on a cluster": 3.3, "HSE06-D3(BJ)": null, "rev-vdW-DF2": 3.4, "RPBE": 0.3, "ωB97M-V": 2.8}}, {"celsius": 600, "log10_per_second": {"r²SCAN+rVV10": 4.0, "CCSD(T) on a cluster": 3.1, "HSE06-D3(BJ)": 4.6, "rev-vdW-DF2": 3.2, "RPBE": 0.8, "ωB97M-V": 2.7}, "spread_in_decades": 1.9}, {"celsius": 800, "log10_per_second": {"r²SCAN+rVV10": 3.8, "CCSD(T) on a cluster": 3.1, "HSE06-D3(BJ)": 4.2, "rev-vdW-DF2": 3.1, "RPBE": 1.2, "ωB97M-V": 2.7}, "spread_in_decades": 1.5}, {"celsius": 1000, "log10_per_second": {"r²SCAN+rVV10": 3.6, "CCSD(T) on a cluster": 3.1, "HSE06-D3(BJ)": 4.1, "rev-vdW-DF2": 3.1, "RPBE": 1.5, "ωB97M-V": 2.8}, "spread_in_decades": 1.3}]}, {"of": "From the path's start over the saddle. The molecule can desorb instead, so this doesn't rank gases by how readily they react.", "rates": [{"celsius": 400, "log10_per_second": {"r²SCAN+rVV10": 8.8, "CCSD(T) on a cluster": 7.7, "HSE06-D3(BJ)": 8.2, "rev-vdW-DF2": 8.7, "RPBE": 8.7, "ωB97M-V": 6.8}, "spread_in_decades": 2.0}, {"celsius": 600, "log10_per_second": {"r²SCAN+rVV10": 9.7, "CCSD(T) on a cluster": 8.8, "HSE06-D3(BJ)": 9.2, "rev-vdW-DF2": 9.6, "RPBE": 9.6, "ωB97M-V": 8.1}, "spread_in_decades": 1.6}, {"celsius": 800, "log10_per_second": {"r²SCAN+rVV10": 10.2, "CCSD(T) on a cluster": 9.5, "HSE06-D3(BJ)": 9.8, "rev-vdW-DF2": 10.2, "RPBE": 10.1, "ωB97M-V": 9.0}, "spread_in_decades": 1.2}, {"celsius": 1000, "log10_per_second": {"r²SCAN+rVV10": 10.6, "CCSD(T) on a cluster": 10.0, "HSE06-D3(BJ)": 10.3, "rev-vdW-DF2": 10.5, "RPBE": null, "ωB97M-V": 9.5}, "spread_in_decades": 1.1}]}, {"of": "Backwards from the path's end over the saddle.", "rates": [{"celsius": 400, "log10_per_second": {"r²SCAN+rVV10": -1.2, "CCSD(T) on a cluster": -2.8, "HSE06-D3(BJ)": -1.2, "rev-vdW-DF2": 0.0, "RPBE": -0.1, "ωB97M-V": -3.6}, "spread_in_decades": 3.6}, {"celsius": 600, "log10_per_second": {"r²SCAN+rVV10": 2.1, "CCSD(T) on a cluster": 0.8, "HSE06-D3(BJ)": 2.1, "rev-vdW-DF2": 3.0, "RPBE": 2.9, "ωB97M-V": 0.2}, "spread_in_decades": 2.8}, {"celsius": 800, "log10_per_second": {"r²SCAN+rVV10": 4.1, "CCSD(T) on a cluster": 3.1, "HSE06-D3(BJ)": 4.1, "rev-vdW-DF2": 4.9, "RPBE": 4.8, "ωB97M-V": 2.6}, "spread_in_decades": 2.3}, {"celsius": 1000, "log10_per_second": {"r²SCAN+rVV10": 5.5, "CCSD(T) on a cluster": 4.7, "HSE06-D3(BJ)": 5.5, "rev-vdW-DF2": 6.1, "RPBE": 6.1, "ωB97M-V": 4.3}, "spread_in_decades": 1.8}]}]}, "notes": ["HSE06-D3(BJ)'s values are less sure, since the program warned of the surface before the step (dispersion reference change)."], "states": {"about": "All of these are r²SCAN+rVV10's, unless a key names another method. An atom's number is its place in the cell, and a bonded neighbour is any atom within about 1.3 times the sum of the covalent radii, which at a saddle can be a mere contact. Energies count from the surface before the step, with any arriving gas far away. An imaginary wavenumber is from DFT's curvature along a direction that the optimiser's model gave, so its size is a lower limit. Stiff vibrations are the harmonic ones above 1300 cm⁻¹, of the atoms around the reacting bonds alone. Bader's charges are left out where their basins were doubtful, and on a slab with covalent bonds between like atoms, where their signs can mislead. Löwdin's are on another scale, and are too positive by the electrons that their orbitals miss, as their mean shows. A slab's gap and edges are those of the whole thin slab at its k-points, surface states and underside included, so they aren't the material's own. Those points omit Γ, so they can overstate even the slab's gap, and serve only to compare states. Where a molecule has no bound empty level, its LUMO is a state of its box. The dipole is the whole cell's, and is positive where its positive end is on top.", "in_order": [{"state": "the surface before the step", "is": "a minimum", "bonded_neighbours_Å": {"Si11": "Si23 2.33, Si27 2.33, Ge12 2.40", "Ge12": "Si11 2.40, Si24 2.46, Si28 2.46"}, "loewdin_charges_e": {"Si11": 0.26, "Ge12": -0.19, "mean of all atoms": 0.04}, "gap_eV": {"r²SCAN+rVV10": 1.22, "HSE06-D3(BJ)": 1.63}, "band_edges_from_the_vacuum_eV": {"r²SCAN+rVV10": {"highest_filled": -5.27, "lowest_empty": -4.05}, "HSE06-D3(BJ)": {"highest_filled": -5.46, "lowest_empty": -3.83}}, "dipole_e_Å": 0.15}, {"state": "the arriving gas", "is": "a molecule of AsH₃", "lengths_Å": {"As159–H160": 1.52}, "stiff_vibrations_per_cm": [2189, 2204, 2204], "bonded_neighbours_Å": {"As159": "H162 1.52, H161 1.52, H160 1.52", "H160": "As159 1.52"}, "loewdin_charges_e": {"As159": 0.09, "H160": 0.03, "mean of all atoms": 0.04}, "homo_lumo_gap_eV": {"r²SCAN+rVV10": 6.79, "HSE06-D3(BJ)": 6.85}}, {"state": "the path's start", "is": "a minimum", "energy_eV": -0.89, "lengths_Å": {"As159–Si11": 2.43, "H160–Ge12": 4.24, "As159–H160": 1.5}, "stiff_vibrations_per_cm": [2215, 2258, 2271], "bonded_neighbours_Å": {"Si11": "Si27 2.35, Si23 2.35, As159 2.43, Ge12 2.48", "Ge12": "Si28 2.46, Si24 2.47, Si11 2.48", "As159": "H162 1.50, H160 1.50, H161 1.50, Si11 2.43", "H160": "As159 1.50"}, "loewdin_charges_e": {"Si11": 0.13, "Ge12": -0.26, "As159": 0.44, "H160": 0.06, "mean of all atoms": 0.04}, "gap_eV": {"r²SCAN+rVV10": 1.77, "HSE06-D3(BJ)": 2.17}, "dipole_e_Å": 0.66}, {"state": "the saddle", "is": "a saddle", "energy_eV": -0.32, "lengths_Å": {"As159–Si11": 2.4, "H160–Ge12": 2.16, "As159–H160": 1.64}, "angles_deg": {"H160–As159–Si11": 86, "As159–H160–Ge12": 115}, "imaginary_wavenumber_per_cm": 796, "stiff_vibrations_per_cm": [1473, 2062, 2257], "bonded_neighbours_Å": {"Si11": "Si27 2.33, Si23 2.34, As159 2.40, Ge12 2.47", "Ge12": "Si24 2.43, Si28 2.43, Si11 2.47", "As159": "H162 1.50, H161 1.53, H160 1.64, Si11 2.40", "H160": "As159 1.64"}, "loewdin_charges_e": {"Si11": 0.11, "Ge12": -0.24, "As159": 0.29, "H160": 0.07, "mean of all atoms": 0.04}, "gap_eV": {"r²SCAN+rVV10": 1.76, "HSE06-D3(BJ)": 2.14}, "dipole_e_Å": 0.56}, {"state": "the path's end", "is": "a minimum", "energy_eV": -2.25, "lengths_Å": {"As159–Si11": 2.38, "H160–Ge12": 1.54, "As159–H160": 3.87}, "stiff_vibrations_per_cm": [2057, 2153, 2168], "bonded_neighbours_Å": {"Si11": "Si27 2.35, Si23 2.35, As159 2.38, Ge12 2.45", "Ge12": "H160 1.54, Si24 2.39, Si28 2.39, Si11 2.45", "As159": "H162 1.52, H161 1.52, Si11 2.38", "H160": "Ge12 1.54"}, "loewdin_charges_e": {"Si11": 0.14, "Ge12": 0.02, "As159": 0.02, "H160": -0.02, "mean of all atoms": 0.04}, "gap_eV": {"r²SCAN+rVV10": 1.98, "HSE06-D3(BJ)": 2.43}, "dipole_e_Å": 0.2}]}, "structures": {"about": "Positions in Å of the reacting groups and the atoms that hold them, with the vacuum along +z. The slab is periodic in its plane, so two bonded atoms may be printed a cell apart. The minima and saddles are r²SCAN+rVV10's.", "the path's start": "Si11 8.62 7.69 14.77; Ge12 11.02 7.69 15.40; Si23 7.80 5.74 13.74; Si24 11.41 5.84 13.82; Si27 7.80 9.64 13.73; Si28 11.42 9.54 13.81; As159 7.47 7.76 16.90; H160 7.73 6.63 17.85; H161 5.96 7.78 16.92; H162 7.77 8.93 17.78", "the saddle": "Si11 8.50 7.68 14.79; Ge12 10.94 7.69 15.24; Si23 7.78 5.72 13.74; Si24 11.42 5.79 13.79; Si27 7.78 9.65 13.75; Si28 11.43 9.58 13.80; As159 8.38 7.58 17.19; H160 9.99 7.28 17.14; H161 7.25 7.03 18.05; H162 8.41 8.99 17.68", "the path's end": "Si11 8.36 7.69 15.00; Ge12 10.81 7.69 15.02; Si23 7.80 5.76 13.76; Si24 11.43 5.74 13.76; Si27 7.79 9.61 13.76; Si28 11.42 9.63 13.76; As159 7.57 7.54 17.24; H160 11.35 7.69 16.46; H161 6.14 7.90 16.83; H162 7.90 9.00 17.51"}, "run_times": ["relaxations with the learned potential PET-MAD and D3(BJ) (158 atoms): 25 s on 8 vCPUs (Intel Xeon).", "r²SCAN+rVV10 relaxation in our DFT code, with the learned potential PET-MAD choosing the steps, 9 runs (158 to 162 atoms): 40 to 161 s each on 16 vCPUs (AMD EPYC).", "r²SCAN+rVV10 single point in our DFT code, with a search for lower electronic states, 12 runs (158 to 162 atoms): 88 to 240 s each on 16 vCPUs (AMD EPYC, AMD EPYC 9755).", "search for the step's paths with the learned potential PET-MAD and D3(BJ) (162 atoms): 1,497 s on 16 vCPUs (AMD EPYC).", "r²SCAN+rVV10 relaxation of a molecule in our DFT code, with the learned potential PET-MAD choosing the steps (4 atoms): 14 s on 8 vCPUs (AMD EPYC).", "r²SCAN+rVV10 single point of a molecule in our DFT code, with a search for lower electronic states (4 atoms): 15 s on 8 vCPUs (AMD EPYC).", "r²SCAN+rVV10 search for saddles and their ends in our DFT code, with the learned potential PET-MAD choosing the steps (162 atoms): 697 s on 16 vCPUs (AMD EPYC).", "search for the lowest product with the learned potential PET-MAD and D3(BJ) (162 atoms): 345 s on 16 vCPUs (AMD EPYC).", "rev-vdW-DF2 single point in our DFT code, with a search for lower electronic states, 2 runs (158 to 162 atoms): 65 to 162 s each on 16 vCPUs (AMD EPYC, AMD EPYC 9755).", "RPBE single point in our DFT code, with a search for lower electronic states, 2 runs (158 to 162 atoms): 49 to 53 s each on 16 vCPUs (AMD EPYC).", "HSE06-D3(BJ) single point in our DFT code, with a search for lower electronic states (162 atoms): 25 s on one H100.", "ωB97M-V single point in our DFT code, with a search for lower electronic states (162 atoms): 72 s on one H100.", "rev-vdW-DF2 single point of a molecule in our DFT code, with a search for lower electronic states (4 atoms): 11 s on 8 vCPUs (AMD EPYC).", "RPBE single point of a molecule in our DFT code, with a search for lower electronic states (4 atoms): 7 s on 8 vCPUs (AMD EPYC).", "HSE06-D3(BJ) single point of a molecule in our DFT code, with a search for lower electronic states (4 atoms): 12 s on 8 vCPUs (AMD EPYC).", "ωB97M-V single point of a molecule in our DFT code, with a search for lower electronic states (4 atoms): 36 s on 8 vCPUs (AMD EPYC).", "HSE06-D3(BJ) single point in our DFT code, with a search for lower electronic states (158 atoms): 29 s on one H200.", "ωB97M-V single point in our DFT code, with a search for lower electronic states (158 atoms): 64 s on one H200.", "rev-vdW-DF2 single points on 3 structures in our DFT code, with a search for lower electronic states (162 atoms): 189 s on 16 vCPUs (AMD EPYC).", "RPBE single points on 3 structures in our DFT code, with a search for lower electronic states (162 atoms): 138 s on 16 vCPUs (AMD EPYC).", "HSE06-D3(BJ) single points on 3 structures in our DFT code, with a search for lower electronic states (162 atoms): 76 s on one H200.", "ωB97M-V single points on 3 structures in our DFT code, with a search for lower electronic states (162 atoms): 202 s on one H200.", "r²SCAN+rVV10 force constants by finite differences in our DFT code, 4 runs (158 to 162 atoms): 332 to 781 s each on 16 vCPUs (AMD EPYC).", "r²SCAN+rVV10 force constants by finite differences in our DFT code (4 atoms): 38 s on 8 vCPUs (AMD EPYC).", "single points of a molecule or a capped cluster in HSE06-D3(BJ), ωB97M-V, r²SCAN+rVV10, in a triple-zeta basis, in our DFT code, 5 runs (4 to 25 atoms): 3 to 36 s each on 8 vCPUs (AMD EPYC).", "CCSD(T) of a molecule or a capped cluster in a triple-zeta basis, with MP2 in a quadruple-zeta one, in our DFT code, 4 runs (21 to 25 atoms): 57 to 178 s each on 32 vCPUs (AMD EPYC).", "CCSD(T) of a molecule or a capped cluster in a triple-zeta basis, with MP2 in a quadruple-zeta one, in our DFT code (4 atoms): 5 s on 8 vCPUs (AMD EPYC)."]}